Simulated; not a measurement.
{"formula": "C13H9BrOS", "space_group": "P2_1", "property": "electric field gradients and quadrupole couplings", "method": {"name": "r²SCAN+rVV10", "program": "dft", "known_error": "In our tests on 74 crystals, 83 quadrupole couplings of various elements lay typically 10% from the measured ones, and within 25% four times in five, though small ones can be far off."}, "notes": ["The gradients are for atoms at rest. Vzz is the tensor's principal value of largest size. A coupling is the size of eQVzz/h, for the isotope's tabulated quadrupole moment Q (Stone, IAEA, INDC(NDS)-0833, 2021). A site's number counts its element's sites in the structure's order.", "Our tests had no ²H. Where water or a CH₃, NH₃ or NH₄ group turns, a measured coupling is an average, and can be far smaller.", "The remaining notes are on the crystal's structure and ground state.", "In a crystal of molecules, the gap in r²SCAN+rVV10 was typically 35 to 45% narrower than by G₀W₀ in our tests."], "structure": {"cell": {"a": 5.863, "b": 4.908, "c": 19.286, "beta": 94.36}, "sites": [["C", "2a", -0.0044, -0.0306, 0.0844], ["C", "2a", 0.0098, 0.0417, 0.378], ["C", "2a", 0.0519, 0.2768, 0.1832], ["C", "2a", 0.1268, 0.1602, 0.1224], ["C", "2a", 0.1604, 0.6946, 0.7949], ["C", "2a", 0.1418, 0.6295, 0.2745], ["C", "2a", 0.2124, 0.3923, 0.8918], ["C", "2a", 0.2001, 0.467, 0.2224], ["C", "2a", 0.2332, 1, 0.3626], ["C", "2a", 0.2919, 0.5013, 0.8317], ["C", "2a", 0.2806, 0.3569, 0.4418], ["C", "2a", 0.3133, 0.7994, 0.313], ["C", "2a", 0.3864, 0.1832, 0.3996], ["H", "2a", -0.0336, 0.6396, 0.2885], ["H", "2a", 0.0553, 0.8812, 0.0376], ["H", "2a", 0.1437, 0.4362, 0.642], ["H", "2a", 0.2219, 0.7775, 0.7476], ["H", "2a", 0.2904, 0.2213, 0.1048], ["H", "2a", 0.3547, 0.5183, 0.4742], ["H", "2a", 0.3765, 0.4761, 0.2085], ["H", "2a", 0.4515, 0.4328, 0.8131], ["H", "2a", 0.4331, 0.6889, 0.6077], ["O", "2a", 0.48, 0.2805, 0.6949], ["S", "2a", -0.0094, 0.3008, 0.4361], ["Br", "2a", 0.3903, 0.1263, 0.9428]], "relaxed_in": "r²SCAN+rVV10", "starting_structure": "a measured one from the Crystallography Open Database"}, "values": {"sites": {"C1": {"Vzz_1e21_V_per_m2": 2.67, "asymmetry": 0.23}, "C2": {"Vzz_1e21_V_per_m2": -2.58, "asymmetry": 0.25}, "C3": {"Vzz_1e21_V_per_m2": 2.62, "asymmetry": 0.26}, "C4": {"Vzz_1e21_V_per_m2": 3.14, "asymmetry": 0.07}, "C5": {"Vzz_1e21_V_per_m2": 3.07, "asymmetry": 0.04}, "C6": {"Vzz_1e21_V_per_m2": 2.29, "asymmetry": 0.48}, "C7": {"Vzz_1e21_V_per_m2": -3.6, "asymmetry": 0.53}, "C8": {"Vzz_1e21_V_per_m2": 3.92, "asymmetry": 0.32}, "C9": {"Vzz_1e21_V_per_m2": 1.84, "asymmetry": 0.04}, "C10": {"Vzz_1e21_V_per_m2": 2.74, "asymmetry": 0.26}, "C11": {"Vzz_1e21_V_per_m2": -2.39, "asymmetry": 0.26}, "C12": {"Vzz_1e21_V_per_m2": 4.41, "asymmetry": 0.23}, "C13": {"Vzz_1e21_V_per_m2": 2.36, "asymmetry": 0.12}, "H1": {"Vzz_1e21_V_per_m2": 2.84, "asymmetry": 0.09, "isotope": "2H", "quadrupole_coupling_size_MHz": 0.196, "highest_NQR_line_MHz": 0.152}, "H2": {"Vzz_1e21_V_per_m2": 2.85, "asymmetry": 0.07, "isotope": "2H", "quadrupole_coupling_size_MHz": 0.197, "highest_NQR_line_MHz": 0.151}, "H3": {"Vzz_1e21_V_per_m2": 2.71, "asymmetry": 0.1, "isotope": "2H", "quadrupole_coupling_size_MHz": 0.188, "highest_NQR_line_MHz": 0.145}, "H4": {"Vzz_1e21_V_per_m2": 2.85, "asymmetry": 0.06, "isotope": "2H", "quadrupole_coupling_size_MHz": 0.197, "highest_NQR_line_MHz": 0.151}, "H5": {"Vzz_1e21_V_per_m2": 2.84, "asymmetry": 0.06, "isotope": "2H", "quadrupole_coupling_size_MHz": 0.196, "highest_NQR_line_MHz": 0.15}, "H6": {"Vzz_1e21_V_per_m2": 2.95, "asymmetry": 0.08, "isotope": "2H", "quadrupole_coupling_size_MHz": 0.204, "highest_NQR_line_MHz": 0.157}, "H7": {"Vzz_1e21_V_per_m2": 2.76, "asymmetry": 0.04, "isotope": "2H", "quadrupole_coupling_size_MHz": 0.191, "highest_NQR_line_MHz": 0.145}, "H8": {"Vzz_1e21_V_per_m2": 2.87, "asymmetry": 0.07, "isotope": "2H", "quadrupole_coupling_size_MHz": 0.199, "highest_NQR_line_MHz": 0.153}, "H9": {"Vzz_1e21_V_per_m2": 3.05, "asymmetry": 0.04, "isotope": "2H", "quadrupole_coupling_size_MHz": 0.211, "highest_NQR_line_MHz": 0.16}, "O": {"Vzz_1e21_V_per_m2": -16.8, "asymmetry": 0.06, "isotope": "17O", "quadrupole_coupling_size_MHz": 10.4, "highest_NQR_line_MHz": 3.12}, "S": {"Vzz_1e21_V_per_m2": 15.5, "asymmetry": 0.31, "isotope": "33S", "quadrupole_coupling_size_MHz": 26.0, "highest_NQR_line_MHz": 13.2}, "Br": {"Vzz_1e21_V_per_m2": 72.2, "asymmetry": 0.12, "Vzz_axis": "towards a neighbouring C", "isotope": "79Br", "quadrupole_coupling_size_MHz": 539, "highest_NQR_line_MHz": 270}}}, "ground_state": {"method": "r²SCAN+rVV10", "program": "dft", "energy_above_hull_meV_per_atom": 230, "magnetic_order": "none"}, "notes_on_the_results": {"notes": ["Among the atoms of Br, Vzz lies along 2 different directions.", "By Löwdin's projections, Br's p orbital along the axis of Vzz holds 1.21 electrons, and the two across it 1.93 each on average. These counts move charge from anions to cations, so they compare only between sites with like neighbours, and to about 0.03 electron. In our tests such counts followed large changes of a gradient, but not always those of about 10%.", "The remaining notes are on the crystal's structure and ground state.", "Its volume ends 7% smaller than in the measured structure from which it began. The calculation leaves out thermal and zero-point expansion."]}, "run_times": {"this_property": ["r²SCAN+rVV10 single point with electric field gradients (50 atoms, 84 k-points): 19 s on 16 vCPUs (AMD EPYC).", "r²SCAN+rVV10 single point (50 atoms, 84 k-points): 77 s on 16 vCPUs (Intel Xeon).", "Together these used 26 vCPU-minutes."]}}